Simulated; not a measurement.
{"formula": "La3Mg2Pd3", "space_group": "P6_3/mcm", "property": "relaxed structure and formation energy", "method": {"name": "r²SCAN", "program": "dft", "known_error": "On alloys and other crystals with few anions or none in our tests, it missed measured formation enthalpies by 0.05 eV per atom and volumes by 1.5% on average. Its competing phases and elements may have used any of our builds. Put on one zero, their energies agreed within 0.13 meV per atom in nine of ten, but about one magnetic run in fifty ended in another state."}, "notes": ["A learned potential took the relaxation's first steps, and DFT finished it. No distortion of lower symmetry was looked for, except any that an order of spins or orbitals brings, so the crystal may be unstable against one.", "The hull is built from a list of measured and predicted phases of these elements, in the same method. Most of those were relaxed by a learned potential and then loosely by DFT, which in a few left the potential's cell as it was.", "In our tests the cohesive energies of 22 transition metals missed by 0.4 eV per atom on average, and a compound carries its elements' errors in proportion.", "The states at the Fermi level are averaged over about 0.1 eV.", "The formation energy is relative to double hcp La, hcp Mg and fcc Pd (ferromagnetic in r²SCAN, unlike the real metal; the moments lower that metal by about 10 meV per Pd atom).", "Our list of phases has no other structure of this formula, so none was compared."], "values": {"formation_energy_eV_per_atom": -0.66, "energy_above_hull_meV_per_atom": 48, "cohesive_energy_eV_per_atom": 4.1, "band_gap_eV": 0.0, "states_at_fermi_level_per_eV_per_atom": 0.76, "unenhanced_sommerfeld_coefficient_mJ_per_K2_per_mol_of_atoms": 1.79, "density_g_per_cm3": 6.69, "volume_Å3_per_atom": 24.35, "magnetic_order": "none", "dimensions_of_bonding": 3, "is_polar": false, "nearest_neighbours_Å": {"La–Pd": 2.85, "Mg–Mg": 3.0}, "neighbours": {"La": "5 Pd (1 at 2.85, 2 at 3.05 and 2 at 3.20 Å), 4 Mg at 3.52 Å and 4 La at 3.81 Å", "Mg": "2 Mg at 3.00 Å, 6 Pd at 3.04 Å and 6 La at 3.52 Å", "Pd": "5 La (1 at 2.85, 2 at 3.05 and 2 at 3.20 Å), 4 Mg at 3.04 Å and 2 Pd at 3.48 Å"}, "lowest_mixture_of_other_formulas": [{"formula": "La2MgPd2", "space_group": "P4/mbm", "share_of_atoms": 0.625, "formation_energy_eV_per_atom": -0.737, "structure_is_by_analogy": true}, {"formula": "LaMgPd", "space_group": "P-62m", "share_of_atoms": 0.375, "formation_energy_eV_per_atom": -0.659, "structure_is_from": "the Materials Project"}], "energy_above_that_mixture_meV_per_atom": 48}, "structure": {"cell": {"a": 8.653, "c": 6.008}, "sites": [["La", "6g", 0.2713, 0, 0.25], ["Mg", "4d", "1/3", "2/3", 0], ["Pd", "6g", 0.601, 0, 0.25]], "relaxed_in": "r²SCAN", "before_relaxation": {"source": "a calculated one from the Alexandria database", "space_group": "P6_3/mcm", "cell": {"a": 8.68, "c": 6.016}, "sites": [["La", "6g", 0.2704, 0, 0.25], ["Mg", "4d", "1/3", "2/3", 0], ["Pd", "6g", 0.6027, 0, 0.25]]}}, "notes_on_the_results": {"notes": ["No lower state came from starting with parallel or opposed spins."]}, "run_times": {"relaxation_and_ground_state": ["The learned potential PET-MAD, first guess at the structure, which DFT may not use (16 atoms): 15 s on 4 vCPUs (AMD EPYC).", "r²SCAN single point, 7 runs (16 atoms): from 12 s (96 k-points, light settings) to 35 s (96 k-points, spin-polarised, light settings) on 4 vCPUs (AMD EPYC), summing to 2.8 min.", "r²SCAN single point, 4 runs (spin-polarised, light settings): from 13 s (16 atoms, 96 k-points) to 22 s (32 atoms, 48 k-points) on 16 vCPUs (AMD EPYC), summing to 69 s.", "r²SCAN relaxation (16 atoms, 175 k-points, 6 steps): 14 s on 16 vCPUs (AMD EPYC).", "r²SCAN single point with band energies (16 atoms, 175 k-points, bands at 78 k-points): 16 s on 16 vCPUs (AMD EPYC).", "Together these used 39 vCPU-minutes."]}}